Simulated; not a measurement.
{"formula": "Cu2Ru3O8", "space_group": "C2/m", "property": "dielectric response", "method": {"name": "PBEsol+U (U = 7 eV on Cu and 3.5 eV on Ru) perturbation theory, at 0 K, in its magnetic order and averaged over that order's domains", "program": "dft", "known_error": "In our tests of PBEsol on magnetic insulators, nearly all with a U, the electronic permittivity was typically 17% above the measured one (17 crystals, whose mean errors ran from 5 to 40%), and the static one typically 15% off, mostly too high, and at worst by about 43% (19, many measured at room temperature), but no tested crystal had a moment on a 4d or 5d metal."}, "notes": ["HSE06, or a U, can also open a gap in a crystal that is really a metal, and an insulator's response then doesn't apply to it.", "The indices and the reflectance, at normal incidence, hold well below the gap and above the vibrations, and the polarisability is by Clausius and Mossotti's relation. A single permittivity is a mean over directions, and the single index and the reflectance follow from the mean electronic permittivity. The principal indices are listed lowest first, and the birefringence is their spread.", "Tensors have x along a and y in the plane of a and b, and a Born tensor is that of the atom at its site's listed position, with a row for each direction of the field. An element's sites are numbered in the structure's order.", "The listed frequencies are harmonic, at Γ and transverse, with each degenerate set given once. Stability away from Γ wasn't calculated.", "The remaining notes are on the crystal's structure and ground state.", "r²SCAN binds monovalent Cu in oxides too weakly against divalent Cu and the metal, by about 0.1 eV for each Cu atom in our test against measurement. So it makes Cu₂O unstable against CuO and Cu, though the real one is stable.", "Without a U, r²SCAN can turn an insulating oxide or halide with moments into a metal.", "r²SCAN can give a metal moments that are too large, or that the real one lacks, and can choose the wrong order."], "caution": "Some of these results are doubtful; see the notes after them.", "structure": {"cell": {"a": 9.773, "b": 5.572, "c": 5.264, "beta": 101}, "sites": [["Cu", "4i", 0.2814, 0, 0.9325], ["Ru", "2a", 0, 0, 0], ["Ru", "4h", 0, 0.2812, 0.5], ["O", "4i", 0.0968, 0, 0.3697], ["O", "4i", 0.3734, 0, 0.6202], ["O", "8j", 0.1186, 0.2421, 0.857]], "relaxed_in": "r²SCAN", "starting_structure": "a calculated one from the Open Quantum Materials Database"}, "values": {"static_permittivity": 16.1, "electronic_permittivity": 11.4, "ionic_permittivity": 4.69, "refractive_index": 3.38, "principal_refractive_indices": [2.903, 3.548, 3.63], "birefringence": 0.727, "reflectance_below_the_gap": 0.295, "electronic_polarisability_Å3_per_formula_unit": 26.4, "static_permittivity_tensor": [[15.2, 0, 1.2], [0, 17.5, 0], [1.2, 0, 15.6]], "electronic_permittivity_tensor": [[9.07, 0, 1.5], [0, 13.2, 0], [1.5, 0, 11.9]], "born_charges_e": [{"site": "Cu", "mean": 2.15, "tensor": [[2.94, 0, 0.18], [0, 2.27, 0], [0.66, 0, 1.23]]}, {"site": "Ru1", "mean": 4.56, "tensor": [[4.57, 0, -2.61], [0, 3.99, 0], [-0.69, 0, 5.11]]}, {"site": "Ru2", "mean": 2.77, "tensor": [[1.5, 0, 0.14], [0, 3.31, 0], [-0.57, 0, 3.5]]}, {"site": "O1", "mean": -2.27, "tensor": [[-0.86, 0, 0.32], [0, -3.29, 0], [0.07, 0, -2.67]]}, {"site": "O2", "mean": -0.96, "tensor": [[-1.38, 0, 0.56], [0, -0.43, 0], [0.9, 0, -1.08]]}, {"site": "O3", "mean": -1.98, "tensor": [[-2.24, -0.29, 0.06], [-0.7, -1.93, 0.62], [-0.36, 0.96, -1.77]]}], "infrared_active_frequencies_cm-1": [144, 157, 180, 227, 238, 297, 344, 377, 389, 414, 444, 489, 509, 520, 550, 568, 575, 710], "permittivity_that_each_adds": [0.58, 0.21, 0.15, 0.0, 0.29, 0.01, 0.12, 0.01, 0.65, 0.12, 0.18, 0.29, 0.03, 0.88, 0.28, 0.53, 0.18, 0.17], "other_optical_frequencies_cm-1": [159, 184, 184, 206, 256, 269, 286, 351, 414, 419, 466, 495, 498, 522, 562, 584, 634, 723], "highest_polar_longitudinal_frequency_cm-1": 738}, "ground_state": {"method": "r²SCAN", "program": "dft", "energy_above_hull_meV_per_atom": 109, "magnetic_order": "antiferromagnetic"}, "notes_on_the_results": {"notes": ["In r²SCAN the gap is under 0.3 eV, so the crystal was relaxed again in PBEsol+U, with a U of 7 eV on Cu and 3.5 eV on Ru. These results are for that crystal, and the structure that is given is the one from which it began. The new cell is 1.3% larger, and its gap on the k-mesh is 0.37 eV.", "The least direct gap is only 0.54 eV in PBEsol+U, whose gaps are usually too narrow, so the electronic permittivity and the figures that follow from it may be too large. In our tests r²SCAN's ε∞ was 7% above measurement in GaAs, but 29% in Cu₂O, whose band edge has d states.", "Of the 4.69 that the ions add to the mean permittivity, 0.88 comes from the vibration at 520 cm⁻¹ (kinetic energy 78% O and 19% Ru), 0.65 from that at 389 cm⁻¹ (81% O and 19% Ru) and 0.58 from that at 144 cm⁻¹ (45% Ru, 42% Cu and 13% O). The polar vibrations' mean frequency, weighted by what each adds and taken over inverse squares, is 276 cm⁻¹.", "The lowest optical vibration's kinetic energy is 45% Ru, 42% Cu and 13% O, and the highest one's 98% O.", "The crystal has no gap in r²SCAN, and a separate run found one of 1.38 eV in HSE06.", "With so narrow a gap the electronic permittivity can be far off.", "The structure's symmetry forbids piezoelectricity.", "A separate calculation in HSE06, on the structure that is given, gave a mean electronic permittivity of 7.79. HSE06 was usually the nearer to measurement in our tests on magnets, so this record's electronic permittivity and indices may be too high by more than its known error says. But with so narrow a gap HSE06's can be far off too.", "The remaining notes are on the crystal's structure and ground state.", "In its magnetic order, a distortion strains the crystal by up to 1.4% and shifts atoms by up to 0.04 Å, which is averaged out in the structure that is given.", "The ground state leaves out spin–orbit coupling, which is strong on Ru, and can change or remove the moments, and with them the order and any gap."]}, "run_times": {"this_property": ["PBEsol+U single point, 6 runs (26 atoms, 32 k-points, spin-polarised): 28 to 34 s each on 4 vCPUs (AMD EPYC), summing to 3.1 min.", "PBEsol+U single point, 2 runs (26 atoms, spin-polarised): 29 s (192 k-points) and 36 s (168 k-points) on 16 vCPUs (AMD EPYC).", "PBEsol+U search for the lowest filling of the orbitals (26 atoms, 12 k-points, spin-polarised, light settings): 3.3 min on 4 vCPUs (AMD EPYC).", "PBEsol+U relaxation (26 atoms, 90 k-points, spin-polarised, 8 steps): 55 s on 16 vCPUs (AMD EPYC).", "PBEsol+U single point with band energies, 3 runs (26 atoms, 168 k-points, spin-polarised): from 36 s (bands at 52 k-points) to 79 s (bands at 276 k-points) on 16 vCPUs (AMD EPYC), summing to 2.5 min.", "PBEsol+U DFPT Γ-point phonons, permittivity and Born charges with their ground state (26 atoms, 168 k-points, 384-point k-mesh for the field's response in a reduced basis, spin-polarised): 2.2 h on 32 vCPUs (AMD EPYC).", "Together these used 70 vCPU-hours."]}}